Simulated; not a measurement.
{"formula": "CsPaBr4", "space_group": "C2/m", "property": "a calculation that gave no result", "of": {"calculation": "a fit to the energies of spin orders", "settings": {"transition": "Curie"}}, "method": {"name": "a fit to the energies of spin orders, for the crystal as relaxed in r²SCAN+rVV10", "program": "The DFT code for the ground state"}, "notes": ["The remaining notes are on the crystal's structure and ground state.", "Few compounds of Pa have been made, so a missing competing phase is likelier than usual.", "A partly filled 5f shell has several states in r²SCAN, and a calculation can end in one that is up to 0.1 eV per atom above the lowest, with another gap and another ranking of the magnetic orders.", "r²SCAN puts the filled 5f levels of protactinium too high and the empty ones too low, so the real gap may be much wider than r²SCAN's, as it was by 1.5 to 2 eV in our tests of three dioxides.", "With spin–orbit coupling a gap in r²SCAN+rVV10 is usually too narrow, so it needn't be nearer the real one than the gap without.", "r²SCAN+rVV10 can choose the wrong magnetic order, or give one to a crystal that really has none."], "caution": "The crystal's structure or ground state is in some doubt; see the notes after the results.", "structure": {"cell": {"a": 16.148, "b": 8.292, "c": 6.96, "beta": 104.74}, "sites": [["Cs", "4i", 0.1918, 0, 0.2387], ["Pa", "4i", 0.4999, 0, 0.2506], ["Br", "4g", 0, 0.2088, 0], ["Br", "4i", 0.3382, 0, 0.9007], ["Br", "8j", 0.1119, 0.2849, 0.5665]], "relaxed_in": "r²SCAN+rVV10", "starting_structure": "a calculated one from the Alexandria database"}, "ground_state": {"method": "r²SCAN+rVV10", "program": "dft", "energy_above_hull_meV_per_atom": 21, "magnetic_order": "ferromagnetic", "kind_of_order_is_decided_in_this_method": false}, "notes_on_the_results": {"notes": ["The calculation in r²SCAN+rVV10 gave no ordering temperature. The couplings were to be fitted to the energies of collinear orders. 13 runs were made, in cells of up to 24 atoms, of which 3 are left out, for moments that changed their sizes or directions. The k-meshes have 24 to 48 points. That leaves too few to fix the couplings, so there are no values. Spins that turn over or change size with their order don't follow a Heisenberg model.", "The remaining notes are on the crystal's structure and ground state.", "The ground state's moments on protactinium are the spins alone, without the orbital moments that spin–orbit coupling brings. The real moments on protactinium, and their order, may be quite different, or they may vanish.", "The magnetic order is undecided, since the lowest states are too close to rank with confidence."]}, "run_times": {"this_calculation": ["r²SCAN+rVV10 single point, 13 runs (spin-polarised): from 19 s to 3.2 min (both of those: 24 atoms, 24 k-points) on 16 vCPUs (Intel Xeon), summing to 14 min."]}}